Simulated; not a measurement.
{"formula": "Gd2Rh2Cd", "space_group": "Immm", "property": "relaxed structure and formation energy", "method": {"name": "r²SCAN", "program": "dft", "known_error": "On alloys and other crystals with few anions or none in our tests, it missed measured formation enthalpies by 0.05 eV per atom and volumes by 1.5% on average. Its competing phases and elements may have used any of our builds. Put on one zero, their energies agreed within 0.13 meV per atom in nine of ten, but about one magnetic run in fifty ended in another state."}, "notes": ["A learned potential took the relaxation's first steps, and DFT finished it. No distortion of lower symmetry was looked for, except any that an order of spins or orbitals brings, so the crystal may be unstable against one.", "The hull is built from a list of measured and predicted phases of these elements, in the same method. Most of those were relaxed by a learned potential and then loosely by DFT, which in a few left the potential's cell as it was.", "In our tests the cohesive energies of 22 transition metals missed by 0.4 eV per atom on average, and a compound carries its elements' errors in proportion.", "The states at the Fermi level are averaged over about 0.1 eV.", "The formation energy is relative to ferromagnetic hcp Gd, fcc Rh and hcp Cd.", "r²SCAN can choose the wrong magnetic order in a metal."], "values": {"formation_energy_eV_per_atom": -0.684, "energy_above_hull_meV_per_atom": 1, "cohesive_energy_eV_per_atom": 4.68, "band_gap_eV": 0.0, "states_at_fermi_level_per_eV_per_atom": 0.55, "unenhanced_sommerfeld_coefficient_mJ_per_K2_per_mol_of_atoms": 1.3, "density_g_per_cm3": 9.82, "volume_Å3_per_atom": 21.39, "magnetic_order": "ferromagnetic", "kind_of_order_is_decided_in_this_method": true, "net_moment_μB_per_formula_unit": 14.67, "dimensions_of_bonding": 3, "is_polar": false, "nearest_neighbours_Å": {"Rh–Rh": 2.64, "Rh–Cd": 2.76, "Gd–Rh": 2.91}, "neighbours": {"Gd": "6 Rh (2 at 2.91 and 4 at 3.08 Å), 4 Cd (2 at 3.26 and 2 at 3.41 Å) and 5 Gd (1 at 3.36 and 4 at 3.77 Å)", "Rh": "1 Rh at 2.64 Å, 2 Cd at 2.76 Å and 6 Gd (2 at 2.91 and 4 at 3.08 Å)", "Cd": "4 Rh at 2.76 Å and 8 Gd (4 at 3.26 and 4 at 3.41 Å)"}, "lowest_mixture_of_other_formulas": [{"formula": "GdRhCd", "space_group": "Pnma", "share_of_atoms": 0.6, "formation_energy_eV_per_atom": -0.623, "structure_is_by_analogy": true}, {"formula": "GdRh", "space_group": "Pm-3m", "share_of_atoms": 0.4, "formation_energy_eV_per_atom": -0.776, "structure_is_from": "the Materials Project"}], "energy_above_that_mixture_meV_per_atom": 1}, "structure": {"cell": {"a": 4.42, "b": 5.936, "c": 8.153}, "sites": [["Gd", "4i", 0, 0, 0.2937], ["Rh", "4g", 0, 0.2773, 0], ["Cd", "2b", 0, 0.5, 0.5]], "relaxed_in": "r²SCAN", "before_relaxation": {"source": "a calculated one from the Alexandria database", "space_group": "Immm", "cell": {"a": 4.45, "b": 5.999, "c": 8.173}, "sites": [["Gd", "4i", 0, 0, 0.2945], ["Rh", "4g", 0, 0.2771, 0], ["Cd", "2b", 0, 0.5, 0.5]]}}, "notes_on_the_results": {"notes": ["Another structure of this formula, one built by analogy with a form of Sm₂Rh₂Cd, in space group P4/mbm, lies 17 meV per atom above the crystal.", "The relaxed crystal is itself among the listed phases, one from Alexandria."]}, "run_times": {"relaxation_and_ground_state": ["The learned potential PET-OMat, first guess at the structure, which DFT may not use (5 atoms): 8 s on 4 vCPUs (AMD EPYC).", "r²SCAN single point, 9 runs (spin-polarised): from 13 s (5 atoms, 75 k-points) to 54 s (5 atoms, 864 k-points) on 4 vCPUs (Intel Xeon), summing to 4.5 min.", "r²SCAN single point, 9 runs (spin-polarised): from 12 s (10 atoms, 144 k-points, light settings) to 53 s (20 atoms, 252 k-points) on 16 vCPUs (Intel Xeon), summing to 3.6 min.", "r²SCAN relaxation, 3 runs (spin-polarised): from 13 s (5 atoms, 432 k-points, 5 steps) to 2.2 min (20 atoms, 252 k-points, 5 steps) on 16 vCPUs (Intel Xeon), summing to 2.8 min.", "r²SCAN single point with band energies (5 atoms, 1,008 k-points, bands at 348 k-points, spin-polarised): 25 s on 16 vCPUs (Intel Xeon).", "Together these used 2.1 vCPU-hours."]}}